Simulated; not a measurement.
{"material": "amorphous B₇₁Si₁₂H₉C₈ at 2.463 g/cm³", "family": "covalent amorphous films", "design": {"base": "B", "second": "H", "second_percent": 9, "third": "Si", "third_percent": 12, "fourth": "C", "fourth_percent": 8, "packing": 103}, "nominal_atomic_percent": {"B": 71.0, "C": 8.0, "H": 9.0, "Si": 12.0}, "method": "One cell of this glass, which learned potentials quenched from the melt and DFT then relaxed. One cell's values scatter about the glass's. Springs hindered gas molecules from forming while it was hot, and where there is Si they also hinder any O from bonding to C or H. The density is an input. So fast a quench leaves far more dangling bonds than a real film has, and the composition may really crystallise or unmix. VASP then calculated the cells in r²SCAN+rVV10 at one k-point, without spin. A cell counts as relaxed if no force is over 0.15 eV/Å. A learned potential proposes how the ions follow a strain or a field, and directions in which it slides are pinned. That can leave one cell's modulus a fifth too high. The moduli are Voigt's averages, an upper bound. Neighbours are counted within 0.4 Å of the sum of their covalent radii but not across four-membered rings, and their means are over the atoms other than hydrogen. The mean bond length averages each kind of bond's median, and leaves out bonds to hydrogen. The formation energy is from the elements' crystals and molecules, whose runs had their own cutoff and k-meshes, with no correction. The electrons' responses are plain r²SCAN's. The spectrum is of independent electrons on a finer mesh, with the empty bands raised by HSE06's shift. The index is at 633 nm, from ε∞ in a finite field, with that spectrum's dispersion. A defect's absorption can pull a cell's index below √ε∞.", "check_against_measurements": {"summary": "Against measurements on deposited films, at their measured densities, this method's mean error, and its root-mean-square error in a change, were: Young's modulus 15% high and 31% (9 cases, and 4 with no value); index 31% high and 76% (10 cases, and 7 with no value); dielectric constant κ 4% low and 23% (13 cases, and 1 with no value). Over amorphous materials of all sorts, they were 1% high and 2% for 50 bond lengths, and 1% high and 13% for 53 coordination numbers. The index did no better than predicting no change. No formation energy or thermal conductivity was compared.", "properties": {"Young's modulus": {"bar": "missed, with an error in a change of 31%, against a bar of 22% and 143% for predicting no change", "least_change_taken_as_resolved": "37%"}, "dielectric constant κ": {"bar": "missed, with an error in a change of 23%, against a bar of 15% and 40% for predicting no change", "least_change_taken_as_resolved": "27%"}, "mean bond length": {"bar": "missed, with an error in a change of 2.7% among films, against a bar of 2% and 22% for predicting no change", "least_change_taken_as_resolved": "4%"}, "mean coordination number": {"bar": "missed, with an error in a change of 13% (15% among films), against a bar of 10% and 69% for predicting no change", "least_change_taken_as_resolved": "17%"}}, "failed": {"refractive index": "an error in a change of 76%, against a bar of 3.5% and 18% for predicting no change"}}, "atoms_in_the_cell": {"B": 78, "C": 9, "H": 10, "Si": 13}, "density_g_per_cm3": 2.463, "youngs_modulus_gpa": 279.447, "mean_coordination": 5.55, "mean_bond_length_angstrom": 1.818, "formation_energy_ev_per_atom": 0.263, "pressure_gpa": 6.981, "bulk_modulus_gpa": 169.117, "shear_modulus_gpa": 114.097, "hse06_gap_between_levels_at_gamma_ev": 0.407, "failures": ["It gave no response to a field. Its ε∞ was very uneven or far too large, as a level in the gap can make it, and is left out."], "structure_from_the_learned_potential": {"cubic_cell_side_angstrom": 9.634, "positions_angstrom": {"B": [[2.768, 1.508, 1.881], [8.488, 7.864, 4.477], [3.027, 0.971, 0.216], [5.612, 2.085, 7.869], [5.887, 3.632, 1.833], [5.161, 7.34, 8.746], [8.769, 4.131, 1.863], [8.723, 4.249, 5.23], [6.12, 0.855, 1.493], [5.999, 3.693, 7.48], [7.794, 9.417, 4.123], [2.842, 2.711, 3.373], [0.209, 6.299, 9.103], [7.053, 8.29, 5.408], [9.384, 1.566, 8.014], [4.649, 7.278, 0.833], [1.815, 5.619, 8.612], [0.081, 2.072, 3.656], [6.962, 2.325, 1.8], [5.505, 6.543, 3.708], [8.852, 0.865, 4.903], [5.721, 7.529, 2.179], [8.641, 5.628, 6.547], [7.611, 0.895, 0.878], [5.513, 7.568, 5.128], [7.277, 3.832, 0.916], [6.77, 3.234, 3.306], [5.236, 1.545, 5.019], [4.259, 8.664, 1.85], [1.389, 2.028, 7.674], [2.785, 2.303, 8.693], [4.528, 5.911, 9.401], [8.92, 0.448, 6.784], [7.085, 4.759, 2.409], [0.466, 4.625, 9.069], [8.917, 6.947, 7.703], [4.744, 4.671, 6.742], [3.304, 6.142, 1.113], [3.755, 1.629, 5.813], [0.412, 9.391, 5.705], [8.547, 2.65, 1.074], [8.324, 4.025, 3.511], [3.585, 3.42, 6.198], [4.411, 0.671, 1.371], [2.98, 8.135, 2.933], [8.392, 6.842, 3.106], [0.906, 0.309, 7.388], [3.687, 3.848, 9.568], [5.803, 3.09, 4.616], [4.062, 2.751, 4.567], [2.266, 6.594, 2.413], [8.495, 8.532, 2.819], [6.368, 2.413, 6.255], [9.051, 1.4, 0.048], [1.036, 7.214, 7.885], [3.51, 5.289, 2.692], [3.905, 1.881, 7.462], [0.304, 6.823, 6.281], [0.565, 4.38, 4.172], [3.33, 6.779, 4.062], [2.883, 7.791, 1.167], [7.188, 6.549, 4.593], [2.281, 8.911, 9.531], [7.423, 7.573, 1.84], [8.398, 2.559, 2.794], [0.511, 3.629, 0.779], [6.208, 4.308, 5.857], [1.938, 2.377, 0.521], [4.643, 4.365, 4.995], [5.1, 0.988, 6.644], [1.928, 3.233, 1.998], [6.993, 9.227, 2.389], [4.329, 3.38, 8.003], [4.685, 8.076, 3.51], [8.694, 5.304, 8.267], [0.597, 5.096, 5.735], [0.826, 0.825, 4.465], [3.32, 7.419, 5.638]], "C": [[7.455, 5.286, 5.564], [0.259, 7.913, 5.196], [6.862, 6.274, 2.8], [1.217, 8.719, 8.376], [4.36, 5.52, 3.923], [1.284, 3.096, 3.528], [4.414, 3.663, 1.37], [3.09, 5.29, 9.466], [3.329, 3.83, 2.274]], "H": [[7.663, 7.376, 0.704], [1.012, 7.705, 4.436], [5.225, 9.461, 6.834], [6.351, 7.408, 8.719], [5.555, 5.203, 9.508], [9.531, 8.856, 2.344], [2.943, 8.518, 5.91], [0.258, 8.738, 8.932], [2.46, 3.742, 6.196], [0.043, 6.799, 0.535]], "Si": [[6.443, 0.539, 8.871], [1.091, 0.466, 0.974], [2.146, 5.987, 6.659], [4.626, 6.642, 6.971], [7.07, 4.526, 8.83], [0.404, 3.79, 7.316], [2.008, 0.196, 3.147], [0.372, 5.719, 2.662], [8.291, 2.314, 6.194], [5.824, 9.551, 4.215], [1.938, 1.222, 5.937], [7.694, 8.627, 7.332], [4.269, 9.051, 9.281]]}}, "structure_relaxed_by_dft": {"cubic_cell_side_angstrom": 9.634, "positions_angstrom": {"B": [[2.832, 1.505, 1.89], [8.496, 7.852, 4.466], [3.015, 0.982, 0.18], [5.707, 2.011, 7.872], [5.852, 3.683, 1.843], [5.177, 7.51, 8.758], [8.807, 4.105, 1.807], [8.664, 4.27, 5.184], [6.057, 0.842, 1.429], [6.018, 3.645, 7.487], [7.814, 9.424, 4.134], [2.859, 2.661, 3.431], [0.211, 6.34, 9.122], [7.031, 8.333, 5.376], [9.364, 1.563, 8.003], [4.643, 7.272, 0.856], [1.778, 5.657, 8.616], [9.589, 2.011, 3.568], [6.905, 2.327, 1.744], [5.481, 6.522, 3.754], [8.891, 0.888, 4.864], [5.729, 7.505, 2.2], [8.651, 5.662, 6.526], [7.61, 0.795, 1.036], [5.548, 7.601, 5.083], [7.232, 3.836, 0.881], [6.742, 3.262, 3.293], [5.252, 1.524, 5.015], [4.228, 8.656, 1.899], [1.381, 2.083, 7.648], [2.803, 2.331, 8.679], [4.525, 5.988, 9.379], [8.912, 0.487, 6.722], [7.081, 4.77, 2.425], [0.465, 4.658, 9.102], [8.919, 6.95, 7.672], [4.786, 4.646, 6.77], [3.348, 6.121, 1.097], [3.789, 1.613, 5.859], [0.423, 9.428, 5.678], [8.491, 2.668, 0.988], [8.336, 4.001, 3.457], [3.617, 3.412, 6.251], [4.39, 0.636, 1.321], [2.932, 8.082, 2.957], [8.392, 6.813, 3.114], [0.884, 0.316, 7.391], [3.749, 3.942, 9.533], [5.814, 3.087, 4.627], [4.064, 2.744, 4.618], [2.267, 6.517, 2.371], [8.511, 8.508, 2.834], [6.378, 2.379, 6.232], [8.902, 1.329, 0.019], [1.036, 7.224, 7.861], [3.568, 5.213, 2.696], [3.959, 1.827, 7.544], [0.308, 6.857, 6.258], [0.504, 4.271, 4.2], [3.382, 6.8, 4.128], [2.876, 7.793, 1.185], [7.156, 6.559, 4.627], [2.185, 8.896, 9.586], [7.418, 7.547, 1.844], [8.345, 2.537, 2.737], [0.513, 3.564, 0.772], [6.204, 4.314, 5.868], [1.959, 2.377, 0.52], [4.647, 4.351, 5.018], [5.139, 0.954, 6.653], [1.914, 3.106, 2.042], [7.051, 9.257, 2.352], [4.352, 3.349, 8.021], [4.647, 8.067, 3.522], [8.683, 5.352, 8.315], [0.57, 5.117, 5.715], [0.9, 0.993, 4.423], [3.373, 7.444, 5.71]], "C": [[7.45, 5.276, 5.576], [0.275, 7.951, 5.161], [6.824, 6.276, 2.8], [1.17, 8.725, 8.368], [4.335, 5.503, 3.968], [1.261, 2.95, 3.645], [4.37, 3.804, 1.376], [3.098, 5.334, 9.399], [3.225, 3.829, 2.294]], "H": [[7.683, 7.321, 0.711], [1.032, 7.718, 4.408], [5.224, 9.423, 6.821], [6.359, 7.491, 8.848], [5.591, 5.323, 9.404], [9.603, 8.776, 2.426], [3.001, 8.547, 6.003], [0.192, 8.723, 8.887], [2.489, 3.713, 6.324], [0.07, 6.904, 0.527]], "Si": [[6.856, 0.617, 8.839], [1.008, 0.547, 0.885], [2.122, 5.974, 6.606], [4.61, 6.615, 7.041], [7.065, 4.514, 8.799], [0.404, 3.836, 7.323], [1.91, 0.148, 3.027], [0.386, 5.656, 2.68], [8.3, 2.353, 6.143], [5.837, 9.575, 4.089], [1.993, 1.129, 5.979], [7.722, 8.625, 7.281], [4.123, 9.035, 9.367]]}}, "run_times": ["melt and quenches on learned NEPs in LAMMPS, and an anneal on PET-MAD-S 1.6, 6 runs (106 to 110 atoms): 5,676 to 5,996 s each on 4 vCPUs (AMD EPYC).", "r²SCAN+rVV10 relaxation in VASP, 6 runs (106 to 110 atoms): 427 to 2,047 s each on 16 vCPUs (AMD EPYC, Intel Xeon).", "r²SCAN response to a field in VASP, 2 runs (107 to 110 atoms): 942 to 988 s each on 16 vCPUs (AMD EPYC, Intel Xeon).", "r²SCAN+rVV10 force constants in VASP, 2 runs (107 to 110 atoms): 498 to 1,041 s each on 16 vCPUs (AMD EPYC, Intel Xeon).", "r²SCAN+rVV10 elastic constants in VASP, 6 runs (106 to 110 atoms): 527 to 1,629 s each on 16 vCPUs (AMD EPYC, Intel Xeon).", "HSE06 levels in VASP, 4 runs (107 to 110 atoms): 55 to 61 s each on 16 vCPUs (AMD EPYC, Intel Xeon).", "r²SCAN optical spectrum in VASP, 4 runs (107 to 110 atoms): 173 to 291 s each on 16 vCPUs (AMD EPYC).", "r²SCAN response to a field in VASP, with no result, 2 runs: 1,541 to 3,025 s each on 16 vCPUs (AMD EPYC, Intel Xeon)."]}